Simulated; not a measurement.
{"formula": "Na3MnCr2S6", "space_group": "C2/m", "property": "band gap", "method": {"name": "HSE06, without phonons or spin–orbit coupling", "program": "dft", "known_error": "In our tests on 44 magnetic insulators of 3d metals, HSE06 missed the measured gap, mostly an edge of absorption, by 0.7 eV on average, and was usually too wide."}, "notes": ["The least direct gap is taken within one spin.", "HSE06's band edges were sought on its k-mesh, at points where the ground state's bands lie at or near their edges, and where its own levels pointed to a narrower gap. So a place that symmetry doesn't fix is usually taken from those bands, and is only rough.", "HSE06 can open a false gap in a magnetic chalcogenide, pnictide or intermetallic compound of V, Cr, Fe, Co or Ni that is really a metal, or make a real gap far too wide: in one of our tests three times the measured one.", "Coordinates of k are in the reciprocal axes of the conventional cell.", "The remaining notes are on the crystal's structure and ground state.", "r²SCAN can choose the wrong magnetic order, or give one to a crystal that really has none."], "caution": "The crystal's structure or ground state is in some doubt; see the notes after the results.", "structure": {"cell": {"a": 6.291, "b": 10.663, "c": 6.827, "beta": 108.58}, "sites": [["Na", "2a", 0, 0, 0], ["Na", "4g", 0, 0.3352, 0], ["Mn", "2d", 0, 0.5, 0.5], ["Cr", "4h", 0, 0.1651, 0.5], ["S", "4i", 0.2215, 0, 0.7127], ["S", "8j", 0.2337, 0.334, 0.6965]], "relaxed_in": "r²SCAN", "starting_structure": "a calculated one from the Alexandria database"}, "values": {"band_gap_eV": 0.81, "gap_type": "indirect", "valence_top_at": "near k = (0.34, 1, −0.05)", "conduction_bottom_at": "near k = (0.3, 0.69, 0.23)", "least_direct_gap_eV": 0.93, "least_direct_gap_at": "near k = (0.37, 0.74, 0.11)"}, "ground_state": {"method": "r²SCAN", "program": "dft", "energy_above_hull_meV_per_atom": 18, "band_gap_eV": 0.08, "magnetic_order": "ferromagnetic", "kind_of_order_is_decided_in_this_method": false}, "notes_on_the_results": {"notes": ["Both edges belong to the majority spin.", "The remaining notes are on the crystal's structure and ground state.", "The magnetic order is undecided, since the lowest states are too close to rank with confidence.", "The gap depends on the order: in r²SCAN and on the same k-points, another state, with opposed spins and no net moment, has a gap that is 0.23 eV wider.", "Calculated moments can open a gap as narrow as this crystal's in one that is really a metal, as r²SCAN's do in TaSe₂, though a real gap may also be wider."]}, "run_times": {"this_property": ["HSE06 single point with band energies, 3 runs (12 atoms, 36 k-points, spin-polarised): from 27 s (bands at 7 k-points) to 47 s (bands at 14 k-points) on 16 vCPUs (Intel Xeon), summing to 1.8 min.", "PBEsol+U single point, 6 runs (12 atoms, 18 k-points, spin-polarised): 5 to 8 s each on 4 vCPUs (Intel Xeon), summing to 40 s.", "PBEsol+U search for the lowest filling of the orbitals (12 atoms, 18 k-points, spin-polarised, light settings): 8 s on 4 vCPUs (Intel Xeon).", "Together these used 32 vCPU-minutes."]}}